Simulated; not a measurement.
{"formula": "ZnTiF6·6H2O", "space_group": "R-3", "property": "lattice thermal conductivity", "of": {"temperature_K": 600}, "method": {"name": "the phonons' Boltzmann equation with three-phonon, four-phonon and isotope scattering, and wave-like tunnelling between branches, on forces from r²SCAN+rVV10", "program": "The DFT code, phono3py 4.13 and FourPhonon 1.3, with our own scripts for the force constants", "known_error": "In our tests near 300 K, some in PBEsol, crystals that were too anharmonic for this method or had imaginary modes came out at 0.3 to 4 times the measured value."}, "notes": ["Wavevectors q are in the reciprocal axes of the conventional cell.", "The remaining notes are on the crystal's structure and ground state.", "In a wide-gap oxide of Ti, V, Nb, Ta, Mo or W, the gap in r²SCAN+rVV10 is typically 0 to 15% below the measured edge of absorption, by our tests."], "caution": "Some of these results are doubtful; see the notes after them.", "values": {"conductivity_W_per_m_K": null}, "structure": {"cell": {"a": 9.463, "c": 9.656}, "sites": [["Zn", "3a", 0, 0, 0], ["Ti", "3b", 0, 0, 0.5], ["O", "18f", -0.0034, 0.18, 0.1202], ["H", "18f", 0.0367, 0.8407, 0.7832], ["H", "18f", 0.0906, 0.289, 0.1113], ["F", "18f", 0.1011, 0.9147, 0.6116]], "relaxed_in": "r²SCAN+rVV10", "starting_structure": "a measured one from the Crystallography Open Database"}, "ground_state": {"method": "r²SCAN+rVV10", "program": "dft", "energy_above_hull_meV_per_atom": 0, "magnetic_order": "none"}, "notes_on_the_results": {"notes": ["The conductivity isn't settled, since in displacements as large as thermal motion's at 600 K the cubic forces are 30.4% of the harmonic ones, and we trust force constants of the lattice at rest only up to 30%. The fitted force constants give no imaginary phonon.", "Its phonons' widths are on average 83.9% of their frequencies, counting none as over 100%, where we trust this perturbation theory only up to 8%. Without four-phonon scattering, whose calculated rates are unsure once they are so high, the mean width would be 21.1%. Much of the heat would pass by tunnelling between modes, which this method overestimates in a crystal of weakly bound layers, chains or molecules. The solution itself came to 4.49 W/(m K), as a mean over directions. That and the figures below may be far off, and count as no values. In our tests, crystals that were too anharmonic mostly came out at 0.4 to 0.9 times their measured conductivities, but CuI at 4 times. The force constants were fitted to the forces in 54 randomly displaced supercells, with Born charges found by perturbation theory with r²SCAN.", "By direction, the solution came to 4.19 W/(m K) in the plane of a and b, and 5.08 along c. The lowest isn't settled, since much of it is tunnelling between modes, which this method overestimates across weakly bound layers or chains.", "The heat capacity is 3.19 MJ/(m³ K). In displacements as large as classical thermal motion's, the cubic forces are 30% of the harmonic ones. The strongest bonds set that figure, which says little of a loosely held atom. Over all the modes, most of which carry little heat, the phonons' widths are on average 83.9% of their frequencies, and would be 21.1% without four-phonon scattering. Four-phonon collisions make 75% of the scattering of those that carry the heat.", "Half of the heat is carried by phonons below 75 cm⁻¹, and nine tenths below 229, in a spectrum that reaches 3689 and whose widest gap runs from 1619 to 3558. Half is carried by free paths of over 0.12 nm, in modes that hold 3.4% of the heat capacity. Half is carried by phonons that are faster than 1.4 km/s, and half by those that live longer than 0.09 ps. These medians follow whichever modes still carry the heat, so more scattering can raise them.", "By frequency, in steps of 50 cm⁻¹ from zero, the shares of the heat are 34, 28, 17, 8, 6 and 5%, with 4% above 300. By branch, counted from the lowest at each wavevector, the first 6 carry 6, 20, 14, 8, 4 and 4%, and the other 72 together 44%.", "These are the 8 modes with the largest shares of the heat on this mesh of 375 wavevectors, each with its number of equivalent wavevectors, its frequency, speed and lifetime, and their joint share: branch 2 at q = (1/5, 0, 0), ×6, 17 cm⁻¹, 2.1 km/s, 0.64 ps, 4.3%; branch 3 at q = (1/5, 0, 1/5), ×6, 29 cm⁻¹, 2.4 km/s, 0.39 ps, 2.7%; branch 2 at q = (1/5, 0, 1/5), ×6, 25 cm⁻¹, 2.4 km/s, 0.33 ps, 2.5%; branch 2 at q = (0, 0, 1/5), ×2, 15 cm⁻¹, 2.1 km/s, 0.81 ps, 1.6%; branch 1 at q = (0, 0, 1/5), ×2, 15 cm⁻¹, 2.1 km/s, 0.81 ps, 1.6%; branch 3 at q = (0, 0, 1/5), ×2, 23 cm⁻¹, 2.6 km/s, 0.52 ps, 1.6%; branch 2 at q = (0, 1/5, 1/5), ×6, 27 cm⁻¹, 2.3 km/s, 0.16 ps, 1.1%; branch 1 at q = (1/5, 0, 0), ×6, 13 cm⁻¹, 1.9 km/s, 0.19 ps, 1.0%. The modes nearest Γ also stand for the longer waves that the mesh misses, so their shares, and those of the lowest frequencies, depend on the mesh. The four-phonon rates are sampled at random, so the lifetime and share of a mode that is scattered mostly that way can be far off.", "It would be 5% higher without four-phonon scattering, the same with one isotope of each element, and the same by relaxation times. Tunnelling between modes gives 99% of it, or 4.5 W/(m K), which is left out of the shares of the heat above. In grains of 100 nm, whose walls scatter every phonon, it is 4.49 W/(m K), or 100% as much. That includes 4.5 W/(m K) of tunnelling, which was calculated again with the walls' scattering added to the modes' widths. Of the heat in those grains, tunnelling aside, half is carried below 75 cm⁻¹ and nine tenths below 229, and the lowest three branches carry 39%. Tunnelling isn't calculated again for the mean values without four-phonon scattering and with one isotope of each element, but is held at 4.5 W/(m K).", "By the fitted force constants, the lowest optical mode at Γ is 61 cm⁻¹, moving the atoms mostly perpendicular to c, with 88% of its kinetic energy on F and 10% on O; and the lowest mode of the waves that double the cell, at q = (0, 1/2, 1), is 18 cm⁻¹, moving the atoms mostly perpendicular to c, with 84% of its kinetic energy on F and 13% on O. Under 40 cm⁻¹ the fit can be off by tens of cm⁻¹, and can hide a weak instability. A mode can be low because its atoms are heavy, so these shares needn't show which atom is held most loosely.", "At 600 K its phonons are strongly damped. Heat then also shifts their frequencies, which is left out, and can change the value by a third or more. The widths and the four-phonon share may be too high, and the conductivity too low, since the crystal has stiff bonds, with phonons up to 3689 cm⁻¹, and where such bonds swing, as in a molecular ion, this method can overstate four-phonon scattering. Hydrogen's zero-point motion is large, and its effect on the force constants is left out. In our test, r²SCAN gave LiH 1.5 times its measured conductivity, and NaH 3 times a pressed pellet's.", "In its harmonic spectrum, by frozen waves, a mode at Γ or on the zone's boundary is too soft, beside the calculation's noise, to be sure of its frequency or that it's real.", "The remaining notes are on the crystal's structure and ground state.", "The crystal's relaxation moved far from the starting structure.", "Its volume ends 5% smaller than in the measured structure from which it began. The calculation leaves out thermal and zero-point expansion."]}, "run_times": {"this_property": ["Drawing of randomly displaced supercells: 5 s on 4 vCPUs (AMD EPYC).", "r²SCAN+rVV10 single point, 58 runs: from 4 s (78 atoms, 2×2×2 k-mesh) to 24 s (130 atoms, 2×2×2 k-mesh) on 16 vCPUs, summing to 10 min.", "r²SCAN DFPT permittivity and Born charges with their ground state (26 atoms, 54 k-points, further k-points of its own for the field's response): 18 s on 16 vCPUs (Intel Xeon).", "phono3py and FourPhonon, phonon Boltzmann transport with three-phonon scattering and randomly sampled four-phonon processes, after a fit of force constants to given forces (26 atoms, 375 three-phonon q-points): 7.5 min on 16 vCPUs (Intel Xeon).", "Together these used 4.8 vCPU-hours."]}}